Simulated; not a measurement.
{"formula": "Tl2Au2UTe4", "space_group": "C2/m", "property": "Mössbauer parameters", "of": {"nucleus": "197Au"}, "method": {"name": "r²SCAN+rVV10", "program": "dft", "known_error": "Those of linear gold(I) were 11 to 38% too small, and those of square-planar gold(III) up to 1.9 mm/s off, most of all where the measured one is near zero. These runs use the DFT code's usual PAW data, as the ground state did."}, "notes": ["The hyperfine field rests on the calculated magnetic order, leaves out its orbital and dipolar parts, which can be as large, and isn't given as a value. It has hardly been tested at this nucleus, and may be several times off.", "Spin–orbit coupling is left out, which can move the gradients at and beside Tl, Au, U and Te. In our tests it moved some heavy elements' by next to nothing, and Bi's in Bi₂Se₃ by over half.", "The gradients are those of the magnetic state, whose order, uneven filling of the orbitals or slight distortion can give a site a gradient or an asymmetry that the structure's symmetry forbids.", "The remaining notes are on the crystal's structure and ground state.", "A partly filled 5f shell has several states in r²SCAN, and a calculation can end in one that is up to 0.1 eV per atom above the lowest, with another gap and another ranking of the magnetic orders.", "The ground state's moments on uranium are the spins alone, without the orbital moments that spin–orbit coupling brings. The real moments on uranium, and their order, may be quite different, or they may vanish.", "Without spin–orbit coupling, a narrow gap in r²SCAN+rVV10 of a compound of Sb, Te, Hg or Tl can be too wide as well as too narrow.", "r²SCAN+rVV10 can choose the wrong magnetic order, or give one to a crystal that really has none."], "caution": "The crystal's structure or ground state is in some doubt; see the notes after the results.", "values": {"sites": {"Au": {"isomer_shift_mm_per_s": null, "quadrupole_splitting_mm_per_s": 0.65, "Vzz_1e21_V_per_m2": 6.06, "asymmetry": 0.16, "Vzz_axis": "towards a neighbouring Te", "contact_hyperfine_field_T": null}}}, "structure": {"cell": {"a": 15.63, "b": 4.353, "c": 8.515, "beta": 110.16}, "sites": [["Tl", "4i", 0.1322, 0, 0.5822], ["Au", "4i", 0.3189, 0, 0.0062], ["U", "2a", 0, 0, 0], ["Te", "4i", 0.202, 0, 0.2136], ["Te", "4i", 0.4873, 0, 0.2507]], "relaxed_in": "r²SCAN+rVV10", "starting_structure": "a calculated one from the Alexandria database"}, "ground_state": {"method": "r²SCAN+rVV10", "program": "dft", "energy_above_hull_meV_per_atom": 12, "magnetic_order": "antiferromagnetic"}, "notes_on_the_results": {"notes": ["The parameters are for atoms at rest. Velocities are for the γ ray of 77.3 keV. The splitting has the sign of eQVzz, for the ground level's tabulated quadrupole moment Q of +547 mb (Stone, IAEA, INDC(NDS)-0833, 2021).", "At Au the isomer shift comes out as −0.77 mm/s.", "At Au the calculation gives a contact hyperfine field of size 0.7 T.", "By Löwdin's projections in the DFT code, Au's d orbitals hold 9.75 electrons, and dxy + dx²−y² − (dxz + dyz)/2 − dz² is 0.00, with z along the axis of Vzz. These counts move charge from anions to cations, so they compare only between sites with like neighbours, and to about 0.03 electron. A positive imbalance makes Vzz more positive, but uneven p orbitals, which aren't counted, often outweigh it.", "The isomer shift is against a source in Pt, from the density at the nucleus by a straight line that is fitted to the measured shifts of 12 sites. It misses those by nearly a fifth of their range, so the shift isn't given as a value.", "The remaining notes are on the crystal's structure and ground state.", "Relaxing the crystal in its magnetic order failed or led to another order, so its structure is not its own minimum.", "The ground state's band edges weren't searched for again with spin–orbit coupling, so its gap with that may be too wide."]}, "run_times": {"this_property": ["r²SCAN+rVV10 single point with electric field gradients (18 atoms, 180 k-points, spin-polarised): 13 min on 16 vCPUs (Intel Xeon).", "r²SCAN+rVV10 single point, with its SCF unconverged (18 atoms, 180 k-points, spin-polarised): 22 min on 16 vCPUs (Intel Xeon).", "r²SCAN+rVV10 single point (18 atoms, 180 k-points, spin-polarised): 17 min on 32 vCPUs (Intel Xeon).", "Together these used 18 vCPU-hours."]}}